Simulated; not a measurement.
{"formula": "SrCaPd2Zn2", "space_group": "P-3m1", "property": "optical response and colour of a metal", "method": {"name": "r²SCAN", "program": "dft", "known_error": "In our tests on 21 metals, its reflectance near 633 nm missed the measured one by 4 percentage points in the median, but by 19 to 28 in copper, TiN and AuAl₂, and in an earlier test by 38 in VN."}, "notes": ["The spectrum is that of independent particles, without local fields or spin–orbit coupling. The free electrons' damping isn't calculated, but taken as 0.1 eV. The transitions between bands are smeared by 0.1 eV, and their lifetimes, which would smooth peaks and dips, are left out.", "The lowest plasmon is taken as the first energy at which ε₁ rises through zero with an ε₂ under 2, or under 5 if that zero is sharp. The strongest peak of energy loss can lie far higher."], "values": {"unscreened_plasma_energy_of_free_electrons_eV": 5.19, "least_unscreened_plasma_energy_over_polarisations_eV": 3.32, "polarisation_of_plasmon_and_onset": "across c", "lowest_plasmon_eV": 6.87, "interband_onset_eV": null, "reflectance_percent": {"450 nm": 55, "550 nm": 64, "633 nm": 60, "650 nm": 59}, "permittivity_at_633_nm": {"ε1": -9.3, "ε2": 12}, "dip_in_reflectance": {"wavelength_nm": 740, "reflectance_percent": 54}, "interband_ε2": {"0.5 eV": 43, "0.75 eV": 23, "1 eV": 8.7, "1.25 eV": 14, "1.5 eV": 19, "2 eV": 10, "3 eV": 6.8, "5 eV": 3.0}, "plasmonic_quality_−ε1/ε2_at_633_nm": 0.79, "colour_CIELAB": {"L*": 83, "a*": -6, "b*": 7, "C*": 9}, "sunlight_absorbed_by_an_opaque_piece_percent": 36, "daylight_through_a_10_nm_film_percent": 34, "width_of_hyperbolic_range_eV": 0.18, "absorption_of_a_small_sphere_in_water_um2_per_um3": {"400 to 700 nm": 27, "700 to 1350 nm": 8.5}, "mean_interband_ε2_from_800_to_2500_nm": 18}, "structure": {"cell": {"a": 4.382, "c": 8.071}, "sites": [["Sr", "1a", 0, 0, 0], ["Ca", "1b", 0, 0, 0.5], ["Pd", "2d", "1/3", "2/3", 0.2743], ["Zn", "2d", "1/3", "2/3", 0.7254]], "relaxed_in": "r²SCAN", "starting_structure": "a calculated one from the Alexandria database"}, "ground_state": {"method": "r²SCAN", "program": "dft", "energy_above_hull_meV_per_atom": 22, "magnetic_order": "none"}, "notes_on_the_results": {"notes": ["A reflectance is a flat surface's at normal incidence, and the colour is that of its mirror reflection in daylight. They and ε are means over polarisations. The film is free-standing, and the sunlight is AM1.5G. The sphere is far smaller than the wavelength, and a value for a range is a mean over photon energy. The dip is the lowest clear local minimum from 390 to 750 nm, and its place is only rough.", "The crystal is so anisotropic that the film is calculated from the whole tensor of ε, and not from its mean. The film's value is the daylight that passes through flat grains which are much wider than the wavelength, averaged over all their orientations, for unpolarised light that falls face on. A single crystal 10 nm thick would pass 31 to 38%, depending on its orientation. A film whose grains are far smaller than its thickness would pass 34%, by Bruggeman's effective medium. We haven't tested either model of the grains against a measured film, and grains of a size between them can give a value outside both.", "The free electrons' plasma energy is 5.19 eV (5.9 across c and 3.3 along c). The plasmon is given for light polarised across c, where the crystal conducts best. That polarisation's ε₁ first rises through zero at 1.23 eV, but with an ε₂ of 17 that is too damped to count as a plasmon. The lowest zero that is sharp, or has little loss, is the plasmon at 6.87 eV. By axis, the lowest plasmons are: 6.87 eV (a zero at 1.23 eV is too damped) across c and 6.47 eV (a zero at 1.57 eV is too damped) along c.", "Up to 8 eV, the mean ε₂ of the transitions between bands has a local peak of 21 at 1.4 eV. For light polarised across c, the ε₂ of the transitions between bands is already over 1 at 0.3 eV, the lowest energy that is looked at, so no onset is given. A clear window, in which it stays under 1 just above the plasmon, is looked for only where the plasmon lies under 5 eV.", "At 633 nm, by axis, ε is −17 + 14i across c and 5.4 + 6.8i along c. Depending on the polarisation, it reflects 75% across c and 29% along c, a contrast of 46 points.", "The absorption of a small sphere of it in water has no strong, clear peak between 0.5 and 5 eV, but rises to 107 μm² per μm³ by 5 eV. The sphere's plasmon needs ε₁ near −3.5 and a small ε₂.", "From 2.04 eV to 2.22 eV the crystal is hyperbolic: ε₁ is negative for one polarisation and positive for another, and in both larger in size than ε₂. The loss matters least at 2.12 eV, where ε is −14 + 9.3i across c and 8.7 + 7.6i along c. Its lower end is set by the positive ε₁, and just beyond it ε is 6.6 + 6.7i along c. Its upper end is set by the positive ε₁, and just beyond it ε is 11 + 11i along c."]}, "run_times": {"this_property": ["r²SCAN single point with independent-particle optics (6 atoms, 576 k-points, 101 bands, k·p interpolation between the k-points): 81 s on 4 vCPUs (AMD EPYC)."]}}